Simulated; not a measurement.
{"formula": "Zr2PdSb", "space_group": "P2_1/m", "property": "electric field gradients and quadrupole couplings", "method": {"name": "r²SCAN", "program": "our DFT code", "known_error": "In our tests on 74 crystals, 83 quadrupole couplings of various elements lay typically 10% from the measured ones, and within 25% four times in five, though small ones can be far off."}, "notes": ["The gradients are for atoms at rest. Vzz is the tensor's principal value of largest size. A coupling is the size of eQVzz/h, for the isotope's tabulated quadrupole moment Q (Stone, IAEA, INDC(NDS)-0833, 2021). A site's number counts its element's sites in the structure's order.", "Spin–orbit coupling is left out, which can move the gradients at and beside Sb. In our tests it moved some heavy elements' by next to nothing, and Bi's in Bi₂Se₃ by over half.", "The gradient at Pd is what is left of large parts that cancel. In our repeats of gradients over 0.3 × 10²¹ V/m² that passed our other checks, our DFT code's and VASP's sizes differed by over a quarter at 3 of 36 sites of Pd and 12 of 55 of Pt."], "caution": "Some of these results are doubtful; see the notes after them.", "values": {"sites": {"Zr1": {"Vzz_1e21_V_per_m2": -2.62, "asymmetry": 0.42, "isotope": "91Zr", "quadrupole_coupling_size_MHz": 11.1, "highest_NQR_line_MHz": 3.24}, "Zr2": {"Vzz_1e21_V_per_m2": 0.88, "asymmetry": 0.91, "isotope": "91Zr", "quadrupole_coupling_size_MHz": 3.76, "highest_NQR_line_MHz": 1.01}, "Pd": {"Vzz_1e21_V_per_m2": -5.12, "asymmetry": 0.54, "isotope": "105Pd", "quadrupole_coupling_size_MHz": 81.6, "highest_NQR_line_MHz": 23.3}, "Sb": {"Vzz_1e21_V_per_m2": -4.15, "asymmetry": 0.66, "Vzz_axis": "at 81° to its shortest bond (to Pd)", "isotope": "121Sb", "quadrupole_coupling_size_MHz": 54.5, "highest_NQR_line_MHz": 15.3}}}, "structure": {"cell": {"a": 5.645, "b": 4.046, "c": 7.958, "beta": 111.11}, "sites": [["Zr", "2e", 0.1957, 0.25, 0.4321], ["Zr", "2e", 0.2227, 0.25, 0.9203], ["Pd", "2e", 0.6773, 0.25, 0.3099], ["Sb", "2e", 0.6696, 0.25, 0.795]], "relaxed_in": "r²SCAN", "starting_structure": "a calculated one from the Alexandria database"}, "ground_state": {"method": "r²SCAN", "program": "our DFT code", "energy_above_hull_meV_per_atom": 93, "magnetic_order": "none"}, "notes_on_the_results": {"notes": ["By Löwdin's projections, Sb's p orbital along the axis of Vzz holds 1.29 electrons, and the two across it 1.27 each on average. These counts move charge from anions to cations, so they compare only between sites with like neighbours, and to about 0.03 electron. In our tests an imbalance of under 0.2 electron followed the gradient poorly.", "At Zr1, Zr2 and Pd, a coarser mesh of k-points may change the gradient by up to a quarter, or by 0.04 × 10²¹ V/m² where it is small.", "Where the asymmetry is near 1, Vzz's sign and axis say little."]}, "run_times": {"this_property": ["Our DFT code, r²SCAN single point with electric field gradients, 2 runs (8 atoms): 21 s (1,080 k-points) and 38 s (2,304 k-points) on 16 vCPUs (Intel Xeon).", "Our DFT code, r²SCAN single point (8 atoms, 560 k-points): 13 s on 16 vCPUs (Intel Xeon).", "Together these used 19 vCPU-minutes."]}}